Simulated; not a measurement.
{"formula": "Ta2O5", "space_group": "C2/c", "property": "elastic stiffness", "method": {"name": "r²SCAN, from the stresses under strains of about 1% with the atoms relaxed, at 0 K", "program": "dft", "known_error": "In our tests of r²SCAN on semiconductors and insulators without moments, the bulk modulus was typically 6% from the measured one (167 crystals), and the shear modulus 4%, mostly too high (57)."}, "notes": ["The constants are the independent ones, in Voigt's notation, with x along a and y in the plane of a and b.", "The first three moduli are a polycrystal's, as Hill's means of Reuss's and Voigt's bounds, and they give the sound speeds and the Debye temperature. The hydrostatic bulk modulus is a single crystal's, in the limit of zero pressure. The minimum conductivity is Cahill's estimate of what vibrations alone would carry in the same solid fully disordered, at high temperature, and isn't the crystal's.", "An elastically stable crystal can still have unstable vibrations.", "The values leave out spin–orbit coupling.", "The remaining notes are on the crystal's structure and ground state.", "In a wide-gap oxide of Ti, V, Nb, Ta, Mo or W, the gap in r²SCAN is typically 0 to 15% below the measured edge of absorption, by our tests."], "values": {"bulk_modulus_GPa": 139, "shear_modulus_GPa": 77.7, "young_modulus_GPa": 197, "poisson_ratio": 0.26, "elastically_stable": true, "elastic_constants_GPa": {"C11": 325, "C12": 97.7, "C13": 88.6, "C22": 231, "C23": 97.1, "C33": 219, "C44": 132, "C55": 58.3, "C66": 66.2, "C15": -22.8, "C25": -27.9, "C35": -38.0, "C46": -22.2}, "density_g_per_cm3": 8.75, "hydrostatic_bulk_modulus_GPa": 129, "bulk_modulus_bounds_GPa": [129, 149], "shear_modulus_bounds_GPa": [71.5, 84.0], "universal_anisotropy_index": 1.0, "bulk_over_shear_modulus": 1.79, "young_moduli_along_x_y_z_GPa": [270, 174, 160], "linear_compressibilities_along_x_y_z_per_TPa": [1.62, 2.71, 3.43], "longitudinal_sound_speed_km_per_s": 5.26, "transverse_sound_speed_km_per_s": 2.98, "mean_sound_speed_km_per_s": 3.31, "debye_temperature_K": 431, "minimum_lattice_thermal_conductivity_W_per_m_K": 1.2}, "measured": ["Measured on Ta2O5 (phase not stated): Poisson's ratio 0.29 (film).", "Measured on Ta2O5 (phase not stated): Poisson's ratio 0.23 (deposited film).", "Measured on Ta2O5 (amorphous): Young's modulus 140 GPa (500 nm thick deposited film, nanoindentation).", "Measured on Ta2O5 (phase not stated): Young's modulus 116 GPa (film, ion-beam sputtered, 150 nm on fused silica, nanoindentation continuous stiffness).", "Measured on Ta2O5 (phase not stated): density 8.2 g/cm³ (given as specific gravity).", "Measured on Ta2O5 (phase not stated): density 8.02 g/cm³.", "Measured on Ta2O5 (orthorhombic): density 8 g/cm³.", "Measured on Ta2O5 (phase not stated): longitudinal speed of sound 4.8 km/s (textured polycrystalline sputtered film).", "Measured on Ta2O5 (phase not stated): longitudinal speed of sound 4.8 km/s (textured sputtered film, surface acoustic waves).", "Measured on Ta2O5 (phase not stated): shear modulus 58 GPa (effective C44 of textured sputtered film, surface acoustic waves).", "Measured on Ta2O5 (phase not stated): transverse speed of sound 2.6 km/s (textured polycrystalline sputtered film)."], "structure": {"cell": {"a": 12.82, "b": 4.867, "c": 5.534, "beta": 103.83}, "sites": [["Ta", "8f", 0.1402, 0.2463, 0.2654], ["O", "4e", 0, 0.1031, 0.25], ["O", "8f", 0.1102, 0.4453, 0.9751], ["O", "8f", 0.2049, 0.0706, 0.6275]], "relaxed_in": "r²SCAN", "starting_structure": "a calculated one from the Open Quantum Materials Database"}, "ground_state": {"method": "r²SCAN", "program": "dft", "energy_above_hull_meV_per_atom": 0, "magnetic_order": "none"}, "run_times": {"this_property": ["r²SCAN relaxation in a fixed cell for the elastic constants, 9 runs (14 atoms, 120 k-points): from 11 s (2 steps) to 30 s (6 steps) on 16 vCPUs, summing to 3.3 min."]}}